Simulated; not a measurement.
{"formula": "Lu5Ge3O", "space_group": "P6_3/mcm", "property": "optical response and colour of a metal", "method": {"name": "r²SCAN", "program": "dft", "known_error": "In our tests on 21 metals, its reflectance near 633 nm missed the measured one by 4 percentage points in the median, but by 19 to 28 in copper, TiN and AuAl₂, and in an earlier test by 38 in VN."}, "notes": ["The spectrum is that of independent particles, without local fields or spin–orbit coupling. The free electrons' damping isn't calculated, but taken as 0.1 eV. The transitions between bands are smeared by 0.1 eV, and their lifetimes, which would smooth peaks and dips, are left out.", "A reflectance is a flat surface's at normal incidence, and the colour is that of its mirror reflection in daylight. They and ε are means over polarisations. The film is free-standing and has that mean ε, and the sunlight is AM1.5G. The sphere is far smaller than the wavelength, and a value for a range is a mean over photon energy. The dip is the lowest clear local minimum from 390 to 750 nm, and its place is only rough.", "The lowest plasmon is taken as the first energy at which ε₁ rises through zero with an ε₂ under 2, or under 5 if that zero is sharp. The strongest peak of energy loss can lie far higher. Over 8 eV ε₁ often grazes zero, so the plasmon can be many eV wide, and another zero could have counted. Its energy hasn't been tested against measurement."], "structure": {"cell": {"a": 8.195, "c": 6.067}, "sites": [["Lu", "4d", "1/3", "2/3", 0], ["Lu", "6g", 0.2322, 0, 0.25], ["Ge", "6g", 0.6029, 0, 0.25], ["O", "2b", 0, 0, 0]], "relaxed_in": "r²SCAN", "starting_structure": "a guess, made by putting other elements into another crystal's structure, and relaxing or resizing it with learned potentials"}, "values": {"unscreened_plasma_energy_of_free_electrons_eV": 2.01, "least_unscreened_plasma_energy_over_polarisations_eV": 1.89, "polarisation_of_plasmon_and_onset": "along c", "lowest_plasmon_eV": 15.96, "interband_onset_eV": null, "reflectance_percent": {"450 nm": 45, "550 nm": 40, "633 nm": 41, "650 nm": 41}, "permittivity_at_633_nm": {"ε1": 6.5, "ε2": 13}, "dip_in_reflectance": {"wavelength_nm": 560, "reflectance_percent": 40}, "interband_ε2": {"0.5 eV": 37, "0.75 eV": 18, "1 eV": 19, "1.25 eV": 19, "1.5 eV": 18, "2 eV": 13, "3 eV": 14, "5 eV": 9.5}, "colour_CIELAB": {"L*": 70, "a*": 1, "b*": -4, "C*": 4}, "sunlight_absorbed_by_an_opaque_piece_percent": 54, "daylight_through_a_10_nm_film_percent": 33, "width_of_hyperbolic_range_eV": 0.0, "absorption_of_a_small_sphere_in_water_um2_per_um3": {"400 to 700 nm": 13, "700 to 1350 nm": 5.8}, "mean_interband_ε2_from_800_to_2500_nm": 21}, "ground_state": {"method": "r²SCAN", "program": "dft", "energy_above_hull_meV_per_atom": 0, "magnetic_order": "none"}, "notes_on_the_results": {"notes": ["The free electrons' plasma energy is 2.01 eV (1.9 across c and 2.2 along c). The plasmon is given for light polarised along c, where the crystal conducts best. That polarisation's ε₁ first rises through zero at 0.44 eV, but with an ε₂ of 13 that is too damped to count as a plasmon. The lowest zero that is sharp, or has little loss, is the plasmon at 15.96 eV.", "Up to 8 eV, the mean ε₂ of the transitions between bands has local peaks of 21 at 1.2 eV and 15 at 2.7 eV. For light polarised along c, the ε₂ of the transitions between bands is already over 1 at 0.3 eV, the lowest energy that is looked at, so no onset is given. A clear window, in which it stays under 1 just above the plasmon, is looked for only where the plasmon lies under 5 eV.", "At 633 nm, depending on the polarisation, it reflects 39% across c and 44% along c, a contrast of 5 points.", "The absorption of a small sphere of it in water has no strong, clear peak between 0.5 and 5 eV, but rises to 44 μm² per μm³ by 5 eV. The sphere's plasmon needs ε₁ near −3.5 and a small ε₂.", "From 4.98 eV to 5.82 eV, ε₁ is negative for one polarisation and positive for another, and that is the widest of several such stretches. But to count as hyperbolic it has to be larger in size than ε₂ in both, and no such range is 0.05 eV wide. Within that stretch it comes nearest at 5.44 eV, where ε is 2.4 + 8.8i across c and −2.2 + 7.1i along c."]}, "run_times": {"this_property": ["r²SCAN single point with independent-particle optics (18 atoms, 189 k-points, 327 bands, k·p interpolation between the k-points): 7.7 min on 4 vCPUs (Intel Xeon)."]}}